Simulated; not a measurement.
{"material": "amorphous Co₇₃Hf₂₀Zr₇", "nominal_atomic_percent": {"Co": 73.0, "Hf": 20.0, "Zr": 7.0}, "how_its_cells_were_made": "The learned potential PET-OMat-S 1.0 cooled 4 melts of about 100 atoms (starting temperature 1800 to 2000 K) at 14 to 16 K/ps, with its pressure corrected to DFT's, to 45% of their starting temperature, and then to 300 K in a few ps. VASP, in r²SCAN at one k-point, with collinear spin from a ferromagnetic start, then relaxed each glass's atoms and volume at 0 K. So fast a quench leaves more disorder than a real glass has, and the composition may really crystallise or unmix.", "cell": "Number 4 of 4. One cell's values scatter about the glass's.", "atoms_in_the_cell": {"Co": 74, "Hf": 20, "Zr": 7}, "structure": {"method": "A learned potential's quench, relaxed in r²SCAN by VASP.", "cubic_cell_side_angstrom": 11.109, "positions_angstrom": {"Co": [[3.91, 5.7, 6.62], [5.94, 2.35, 10.98], [1.95, 5.33, 5.29], [5.25, 10.8, 7.31], [1.69, 1.65, 8.89], [7.75, 5.89, 5.52], [9.13, 10.15, 7.46], [8.22, 7.61, 1.98], [9.26, 6.47, 3.79], [7.54, 8.05, 4.43], [5.5, 3.64, 2.39], [9.99, 5.04, 5.81], [2.13, 3.5, 7.41], [2.56, 5.46, 8.63], [4.89, 3.83, 7.53], [3.39, 7.52, 0.85], [4.39, 5.63, 1.73], [6.25, 1.84, 8.56], [6.15, 7.01, 1.02], [0.49, 5.26, 7.31], [0.42, 7.13, 4.9], [4.43, 9.34, 5.56], [5.57, 1.91, 6.17], [5.62, 10.78, 1.48], [10.61, 2.81, 7.67], [11.04, 5.0, 3.46], [1.01, 8.96, 1.43], [0.64, 4.64, 1.32], [5.94, 8.68, 9.06], [3.2, 8.77, 9.57], [7.67, 9.7, 2.71], [3.11, 7.5, 5.17], [1.62, 0.05, 2.07], [10.54, 6.75, 1.76], [3.3, 9.83, 1.14], [7.37, 0.52, 6.66], [3.74, 1.66, 7.64], [1.58, 2.23, 0.22], [4.32, 7.99, 7.49], [6.85, 9.09, 6.72], [10.09, 8.46, 0.1], [10.5, 6.84, 8.99], [8.57, 4.06, 4.33], [2.65, 4.99, 0.31], [11.11, 9.85, 6.14], [2.34, 1.39, 3.96], [10.27, 2.98, 0.81], [3.88, 10.76, 3.21], [9.7, 2.46, 3.17], [7.74, 0.88, 10.55], [6.62, 6.06, 3.19], [8.86, 0.34, 3.45], [4.82, 1.97, 3.83], [7.38, 2.15, 4.54], [6.37, 4.31, 9.22], [10.08, 5.5, 10.97], [8.47, 8.42, 8.87], [0.75, 2.24, 2.4], [7.22, 10.58, 8.74], [10.61, 1.56, 10.03], [1.47, 1.15, 6.3], [6.19, 4.59, 0.43], [5.55, 7.16, 5.36], [4.02, 5.76, 4.01], [0.11, 0.47, 3.98], [8.85, 1.25, 8.41], [11.1, 0.23, 8.05], [3.77, 0.54, 5.53], [9.56, 10.51, 9.85], [11.04, 9.05, 8.73], [3.38, 3.16, 5.49], [9.11, 5.22, 8.21], [5.11, 8.82, 0.06], [8.68, 9.9, 5.2]], "Hf": [[1.94, 9.72, 4.5], [1.35, 10.6, 10.49], [7.55, 9.52, 0.15], [7.27, 1.63, 1.95], [6.23, 10.87, 4.48], [9.7, 1.16, 5.84], [3.84, 1.57, 1.39], [1.88, 6.85, 2.77], [10.25, 8.93, 3.34], [3.74, 3.23, 9.81], [10.13, 0.29, 1.26], [5.77, 4.31, 5.0], [1.3, 7.15, 10.63], [0.58, 4.06, 9.69], [7.85, 3.34, 6.98], [0.58, 3.17, 5.1], [8.52, 3.32, 10.08], [2.72, 3.86, 2.96], [8.49, 4.71, 1.87], [2.54, 10.37, 7.61]], "Zr": [[4.95, 8.34, 2.99], [1.59, 7.57, 7.26], [4.58, 6.34, 9.93], [4.73, 0.05, 9.94], [7.91, 6.46, 10.38], [9.51, 7.6, 6.51], [6.6, 6.38, 7.58]]}}, "density": {"method": "The volume that VASP's r²SCAN gave after the learned potential's quench.", "known_error": "Against 31 measured amorphous metals it was 3% high on average, and its root-mean-square error in a change was 9%.", "g_per_cm3": 10.4}}